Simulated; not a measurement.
{"property": "binding energies and charge levels of a defect pair", "host": "β-Ga₂O₃", "formula": "Ga2O3", "space_group": "C2/m", "defect": "Be on a site of Ga next to Li on a site of Ga", "symbol": "Be_Ga–Li_Ga", "method": "The defects' values and the gaps are calculated by DFT, and not measured. The main ones are the hybrid HSE06's, with PBE0's and r²SCAN's beside them where those were obtained. The program is the DFT code (and for some runs version 0.2.0), a plane-wave PAW code, at 420 eV, with one mean-value k-point in each supercell. In every functional the cell is held at r²SCAN's lattice, and the host's sites and the distances between them are r²SCAN's. At each charge r²SCAN relaxed many starts in the small cell (sites, bonds made or broken, spins and random moves), and the best of those in the main cell. HSE06 then relaxed the best few at the charges that might be stable, with further starts where a carrier might settle on one atom. PBE0, whose gap is wider, relaxed HSE06's lowest states again. Charged cells have Kumagai and Oba's correction (Phys. Rev. B 89, 195205), by our own code, with the static permittivity. Band edges are the perfect crystal's in the same functional, a hybrid's from a coarse mesh plus r²SCAN's change to a fine one, and they aren't shifted to the measured gap. As a check of the size, r²SCAN's lowest structures were relaxed again in the large cell. There is no spin–orbit coupling, dispersion term or vibrational energy. Each run's spin is collinear and fixed. Open shells with no net spin were tried only on dangling bonds in a covalent crystal, or where some moments had turned over by themselves. Holes on separate anions were mostly tried only with parallel spins, so their net spin is undecided.", "known_error": "Against 60 measured levels of pairs, most of them in Si and none a deep one in an oxide, this method's HSE06 missed by 0.09 eV on average and by at most 0.42, so close levels or spins may be in the wrong order, and 14 of the 60 came out metastable or at or beyond a band's edge. Against 18 measured binding energies HSE06 missed by 0.21 eV on average and by at most 0.74, nearly always binding too strongly. Other functionals' values weren't checked against measurements. Levels in wide-gap oxides and nitrides are probably less sure, since they move with the share of exact exchange. The large cell moved about 95% of r²SCAN's levels and bindings by 0.09 eV or less, though it tends to move a layered host's further. Searching 61 defects again, with three times the random moves, found a lower state in HSE06 for 5 of them, by 0.2 to 0.5 eV, and at 7 of 183 stable charges.", "definitions": "The two parts are nearest neighbours of their kinds of site, and an interstitial lies beside its partner or on an atom beside it. A binding energy is the separate parts' energy less the pair's, so it's positive where they attract. At a fixed charge the parts share it in the cheapest way that their counted states allow, which may leave a hole (h⁺) or an electron (e⁻) to the crystal. At a given Fermi level each has its own stable charge, and electrons come and go at that level. A neutral defect is the lowest of its neutral state and its charged ones with their carriers given to the crystal, at the band's edge or self-trapped. Each charge has the lowest sites, shape and spin that were found for it, so a level may join states on unlike sites. Levels are thermodynamic. Stable charges, structures and unlabelled values are HSE06's. A level at or just beyond an edge is of a localised state, and may lie inside the real gap, above all where HSE06's is too narrow. Another functional's values are for the same charges, from its own valence band, and may lie outside its own gap. They're left out where no such state was obtained in it, or its lowest isn't counted. A state isn't counted if a carrier has over 30% of its weight spread on the far half of the atoms, so shallow, hydrogen-like levels are missing, and such a donor or acceptor shows as charged across the gap. Nor is one in which the host breaks down at an extreme charge, by joining its anions with more holes than the parts bring or by further atoms leaving their sites, though most that have a milder charge's shape do count, as do most pairs with v_O at +2. Such states weren't searched in full. A state's energy is its cell's less the perfect cell's, with its electrons exchanged at the valence band's top and no reservoir for its atoms. Its nearest atoms are in Å from its middle. An atom's moment is the spin in its share of the cell, which can be a neighbour's dangling bond's. A small v is a vacancy.", "notes_with_values_in_HSE06_unless_they_name_another_method": ["Some of these results are doubtful; see the notes after them."], "band_gap_eV": {"HSE06": 4.18, "PBE0": 4.9, "r2SCAN": 3.03}, "binding_energies": {"at_fixed_charge": [{"reaction": "Be_Ga(+1) + Li_Ga(+1) → Be_Ga–Li_Ga(+2)", "doubt": "Undecided, since in HSE06 it would move by -0.5 eV with the rearranged states that aren't counted.", "binding_eV": {"HSE06": 0.58, "PBE0": 0.58, "r2SCAN": 0.07, "r2SCAN_in_the_large_cell": 0.11}}, {"reaction": "Be_Ga(0) + Li_Ga(+1) → Be_Ga–Li_Ga(+1)", "binding_eV": {"HSE06": 0.67, "PBE0": 0.66, "r2SCAN": 0.36, "r2SCAN_in_the_large_cell": 0.36}}, {"reaction": "Be_Ga(0) + Li_Ga(0) → Be_Ga–Li_Ga(0)", "binding_eV": {"HSE06": 0.58, "PBE0": 0.57, "r2SCAN": 0.42, "r2SCAN_in_the_large_cell": 0.42}}, {"reaction": "Be_Ga(-1) + Li_Ga(0) → Be_Ga–Li_Ga(-1)", "binding_eV": {"HSE06": 0.53, "PBE0": 0.52, "r2SCAN": 0.24, "r2SCAN_in_the_large_cell": 0.26}}, {"reaction": "Be_Ga(-1) + Li_Ga(-1) → Be_Ga–Li_Ga(-2)", "binding_eV": {"HSE06": -0.02, "PBE0": -0.01, "r2SCAN": -0.03, "r2SCAN_in_the_large_cell": -0.04}}, {"reaction": "Be_Ga(-1) + Li_Ga(-2) → Be_Ga–Li_Ga(-3)", "binding_eV": {"HSE06": -0.7, "PBE0": -0.7, "r2SCAN": -0.71, "r2SCAN_in_the_large_cell": -0.71}}], "by_fermi_level_in_HSE06": [{"fermi_level": "the host's own trapped hole's", "reaction": "Be_Ga(+1) + Li_Ga(+1) → Be_Ga–Li_Ga(+2)", "doubt": "Undecided, since in HSE06 it would move by -1.6 eV with the rearranged states that aren't counted.", "binding_eV": {"HSE06": 0.58}}, {"fermi_level": "mid-gap", "reaction": "Be_Ga(-1) + Li_Ga(-2) → Be_Ga–Li_Ga(-2) + e⁻", "binding_eV": {"HSE06": -0.5}}, {"fermi_level": "the conduction band's bottom", "reaction": "Be_Ga(-1) + Li_Ga(-2) → Be_Ga–Li_Ga(-3)", "binding_eV": {"HSE06": -0.7}}], "between_neutral_defects_in_HSE06": {"binding_eV": {"HSE06": 0.58}, "with_their_carriers_in_the_crystal": []}, "further_apart_in_r2SCAN": {"charge": -3, "about": "Some pairings beyond nearest neighbours, on the nearest pair's kinds of site, each relaxed once at its spin, with no search. A negative energy means that it's bound more strongly.", "pairings": [{"sites_apart_Å": 4.47, "energy_above_the_nearest_pair_eV": {"r2SCAN": -0.16}}]}}, "stable_charges_in_HSE06": [2, 1, 0, -1, -2, -3], "charge_transition_levels": [{"transition": "(+2/+1)", "above_valence_band_eV": {"HSE06": 0.46, "PBE0": 0.85, "r2SCAN": -0.38, "r2SCAN_in_the_large_cell": -0.33}, "below_conduction_band_in_HSE06_eV": 3.73}, {"transition": "(+1/0)", "above_valence_band_eV": {"HSE06": 1.14, "PBE0": 1.53, "r2SCAN": 0.18, "r2SCAN_in_the_large_cell": 0.21}, "below_conduction_band_in_HSE06_eV": 3.05}, {"transition": "(0/-1)", "above_valence_band_eV": {"HSE06": 1.25, "PBE0": 1.63, "r2SCAN": 0.57, "r2SCAN_in_the_large_cell": 0.54}, "below_conduction_band_in_HSE06_eV": 2.93}, {"transition": "(-1/-2)", "above_valence_band_eV": {"HSE06": 1.89, "PBE0": 2.27, "r2SCAN": 0.88, "r2SCAN_in_the_large_cell": 0.92}, "below_conduction_band_in_HSE06_eV": 2.29}, {"transition": "(-2/-3)", "above_valence_band_eV": {"HSE06": 2.3, "PBE0": 2.69, "r2SCAN": 1.52, "r2SCAN_in_the_large_cell": 1.51}, "below_conduction_band_in_HSE06_eV": 1.89}], "parts_alone": {"Be_Ga": {"stable_charges_in_HSE06": [1, 0, -1], "charge_transition_levels": [{"transition": "(+1/0)", "above_valence_band_eV": {"HSE06": 0.55, "PBE0": 0.94, "r2SCAN": -0.1, "r2SCAN_in_the_large_cell": -0.08}, "below_conduction_band_in_HSE06_eV": 3.63}, {"transition": "(0/-1)", "above_valence_band_eV": {"HSE06": 1.2, "PBE0": 1.59, "r2SCAN": 0.4, "r2SCAN_in_the_large_cell": 0.39}, "below_conduction_band_in_HSE06_eV": 2.99}]}, "Li_Ga": {"stable_charges_in_HSE06": [1, 0, -1, -2], "charge_transition_levels": [{"transition": "(+1/0)", "above_valence_band_eV": {"HSE06": 1.05, "PBE0": 1.44, "r2SCAN": 0.24, "r2SCAN_in_the_large_cell": 0.26}, "below_conduction_band_in_HSE06_eV": 3.13}, {"transition": "(0/-1)", "above_valence_band_eV": {"HSE06": 1.34, "PBE0": 1.73, "r2SCAN": 0.61, "r2SCAN_in_the_large_cell": 0.62}, "below_conduction_band_in_HSE06_eV": 2.84}, {"transition": "(-1/-2)", "above_valence_band_eV": {"HSE06": 1.61, "PBE0": 2.0, "r2SCAN": 0.84, "r2SCAN_in_the_large_cell": 0.84}, "below_conduction_band_in_HSE06_eV": 2.57}]}}, "states": [{"method": "HSE06", "charge": 2, "stable_for_fermi_levels_eV": [0.0, 0.46], "net_spin_μB": 3, "structure": "One Be lies 0.37 Å from a 4-fold site of Ga, with 4 O at 1.58 to 1.84 Å. One Li lies on a 4-fold site of Ga, with 4 O at 1.81 to 2.01 Å. Those two atoms are 3.17 Å apart. Of the host's other atoms, these have drawn together: O–O from 2.81 to 1.46 Å. Its largest moments, in μB, are 0.93 on O, 0.93 on O, 0.70 on O and 0.29 on O.", "energy_eV": {"HSE06": 7272.809}, "of_which_Kumagai_Oba_correction_eV": 0.137, "nearest_atoms": ["Be -0.78 -0.03 -1.38", "Li 0.78 0.03 1.38", "O -2.07 0.03 -0.48", "O 0.15 -1.34 -1.19", "O -0.99 0.13 -3.10", "O 2.17 0.07 0.22", "O 0.06 1.51 -0.81", "O -0.29 -1.50 1.10", "O 1.01 0.04 3.31", "O -0.21 1.61 0.62"], "next_state_found": {"method": "HSE06", "higher_by_eV": {"HSE06": 0.0}, "net_spin_μB": 1, "structure": "One Be lies 0.37 Å from a 4-fold site of Ga, with 4 O at 1.58 to 1.84 Å. One Li lies on a 4-fold site of Ga, with 4 O at 1.81 to 2.01 Å. Those two atoms are 3.17 Å apart. Of the host's other atoms, these have drawn together: O–O from 2.81 to 1.46 Å. Its largest moments, in μB, are 0.94 on O, -0.92 on O, 0.69 on O and 0.29 on O. With opposed moments it may be a broken-symmetry stand-in, in which case the true spin state and the gaps to other spins may differ."}}, {"method": "HSE06", "charge": 1, "stable_for_fermi_levels_eV": [0.46, 1.14], "net_spin_μB": 2, "structure": "One Be lies on a 4-fold site of Ga, with 3 O at 1.61 to 1.65 Å. One Li lies on a 4-fold site of Ga, with 4 O at 1.82 to 1.99 Å. Those two atoms are 3.42 Å apart. Of the host's other atoms, these have drawn together: O–O from 2.81 to 1.46 Å. Its largest moments, in μB, are 0.93 on O, 0.62 on O and 0.35 on O.", "energy_eV": {"HSE06": 7273.267}, "of_which_Kumagai_Oba_correction_eV": -0.058, "nearest_atoms": ["Be -0.82 -0.08 -1.50", "Li 0.82 0.08 1.50", "O -0.96 0.10 -3.09", "O -1.98 0.09 -0.40", "O 0.21 -1.30 -1.09", "O 2.24 0.11 0.37", "O -0.20 -1.46 1.18", "O 1.08 0.10 3.46", "O -0.10 1.69 0.76", "O 0.21 1.64 -0.66"], "next_state_found": {"method": "HSE06", "higher_by_eV": {"HSE06": 0.54}, "net_spin_μB": 4, "structure": "One Be lies 0.38 Å from a 4-fold site of Ga, with 4 O at 1.61 to 1.93 Å. One Li lies on a 4-fold site of Ga, with 4 O at 1.81 to 1.95 Å. Those two atoms are 3.12 Å apart. Its largest moments, in μB, are 0.94 on O, 0.93 on O, 0.70 on O, 0.69 on O, 0.29 on O and 0.28 on O."}}, {"method": "HSE06", "charge": 0, "stable_for_fermi_levels_eV": [1.14, 1.25], "net_spin_μB": 1, "structure": "One Be lies on a 4-fold site of Ga, with 3 O at 1.61 to 1.64 Å. One Li lies on a 4-fold site of Ga, with 4 O at 1.85 to 2.11 Å. Those two atoms are 3.63 Å apart. Of the host's other atoms, these have drawn together: O–O from 2.81 to 1.46 Å. Its largest moments, in μB, are 0.65 on O and 0.32 on O.", "energy_eV": {"HSE06": 7274.404}, "of_which_Kumagai_Oba_correction_eV": 0, "nearest_atoms": ["Be -0.86 -0.08 -1.60", "Li 0.86 0.08 1.60", "O -1.00 0.10 -3.19", "O -2.02 0.09 -0.48", "O 0.17 -1.29 -1.17", "O 1.14 0.10 3.42", "O 2.19 0.13 0.30", "O -0.23 -1.43 1.11", "O -0.15 1.69 0.68", "O 0.17 1.65 -0.74"], "next_state_found": {"method": "HSE06", "higher_by_eV": {"HSE06": 0.08}, "net_spin_μB": 1, "structure": "One Be lies 0.37 Å from a 4-fold site of Ga, with 4 O at 1.57 to 1.71 Å. One Li lies on a 6-fold site of Ga, with 5 O at 1.92 to 2.21 Å. Those two atoms are 3.67 Å apart. Of the host's other atoms, these have drawn together: O–O from 2.95 to 1.48 Å. Of the host's other atoms, these have drawn apart: Ga–O from 1.94 to 2.88 Å. Its largest moments, in μB, are 0.90 on O."}}, {"method": "HSE06", "charge": -1, "stable_for_fermi_levels_eV": [1.25, 1.89], "net_spin_μB": 0, "structure": "One Be lies 0.37 Å from a 4-fold site of Ga, with 4 O at 1.56 to 1.72 Å. One Li lies on a 6-fold site of Ga, with 5 O at 1.94 to 2.31 Å. Those two atoms are 3.65 Å apart. Of the host's other atoms, these have drawn together: O–O from 2.95 to 1.48 Å. Of the host's other atoms, these have drawn apart: Ga–O from 1.94 to 2.86 Å.", "energy_eV": {"HSE06": 7275.656}, "of_which_Kumagai_Oba_correction_eV": 0.342, "nearest_atoms": ["Be -1.62 -0.83 -0.10", "Li 1.62 0.83 0.10", "O -0.66 -2.06 -0.09", "O -2.83 -0.70 0.91", "O -0.99 0.55 -0.64", "O -1.78 -0.15 -1.68", "O 1.83 -0.73 -1.01", "O 1.77 2.43 -1.00", "O 3.37 0.87 0.97", "O 1.22 -0.76 1.63", "O 1.22 2.50 1.66"], "next_state_found": {"method": "HSE06", "higher_by_eV": {"HSE06": 0.31}, "net_spin_μB": 0, "structure": "One Be lies on a 4-fold site of Ga, with 3 O at 1.59 to 1.64 Å. One Li lies on a 4-fold site of Ga, with 4 O at 1.84 to 2.15 Å. Those two atoms are 3.67 Å apart. Of the host's other atoms, these have drawn together: O–O from 2.81 to 1.46 Å."}}, {"method": "HSE06", "charge": -2, "stable_for_fermi_levels_eV": [1.89, 2.3], "net_spin_μB": 1, "structure": "One Be lies on a 4-fold site of Ga, with 4 O at 1.62 to 1.74 Å. One Li lies on a 6-fold site of Ga, with 6 O at 1.97 to 2.29 Å. Those two atoms are 3.53 Å apart. Its largest moments, in μB, are 0.87 on O.", "energy_eV": {"HSE06": 7277.546}, "of_which_Kumagai_Oba_correction_eV": 0.943, "nearest_atoms": ["Be -1.55 -0.80 -0.28", "Li 1.55 0.80 0.28", "O -0.60 -2.08 0.00", "O -1.91 -0.70 -1.90", "O -0.69 0.63 -0.03", "O -2.78 -0.72 0.95", "O 1.90 -0.78 -0.86", "O 1.83 2.40 -0.85", "O 3.39 0.83 1.14", "O 1.27 -0.82 1.80", "O 1.27 2.48 1.81"], "next_state_found": {"method": "HSE06", "higher_by_eV": {"HSE06": 0.08}, "net_spin_μB": 1, "structure": "One Be lies on a 4-fold site of Ga, with 4 O at 1.65 to 1.73 Å. One Li lies on a 4-fold site of Ga, with 4 O at 1.86 to 2.00 Å. Those two atoms are 3.11 Å apart. Its largest moments, in μB, are 0.90 on O."}}, {"method": "HSE06", "charge": -3, "stable_for_fermi_levels_eV": [2.3, 4.18], "net_spin_μB": 0, "structure": "One Li lies on a 6-fold site of Ga, with 6 O at 1.99 to 2.31 Å. One Be lies on a 4-fold site of Ga, with 4 O at 1.55 to 1.97 Å. Those two atoms are 3.14 Å apart.", "energy_eV": {"HSE06": 7279.842}, "of_which_Kumagai_Oba_correction_eV": 1.863, "nearest_atoms": ["Li 1.36 0.73 0.30", "Be -1.36 -0.73 -0.30", "O -0.60 0.59 0.00", "O -0.55 -2.12 0.02", "O -1.90 -0.77 -1.89", "O -2.80 -0.77 1.05", "O 1.96 -0.84 -0.83", "O 1.88 2.36 -0.81", "O 3.39 0.77 1.19", "O 1.28 -0.89 1.86", "O 1.28 2.43 1.86"], "next_state_found": {"method": "HSE06", "higher_by_eV": {"HSE06": 0.05}, "net_spin_μB": 0, "structure": "One Be lies on a 4-fold site of Ga, with 4 O at 1.64 to 1.89 Å. One Li lies on a 4-fold site of Ga, with 4 O at 1.87 to 2.00 Å. Those two atoms are 3.51 Å apart."}}], "search": {"charges_tried": [-5, -4, -3, -2, -1, 0, 1, 2], "r2SCAN_relaxations_in_the_small_cell": 501, "r2SCAN_relaxations_in_the_main_cell": 53, "HSE06_relaxations": 42}, "host_crystal": {"lattice": "relaxed in r²SCAN", "primitive_cell_Å": ["0.0000 3.0389 0.0000", "-1.3883 0.0000 5.6397", "6.1273 -1.5195 0.0024"], "atoms_Å": ["Ga 0.7000 0.0000 1.6630", "Ga 4.0390 1.5195 3.9792", "Ga 3.9246 0.0000 1.0480", "Ga 0.8144 1.5195 4.5941", "O 1.1667 0.0000 3.4363", "O 3.5723 1.5195 2.2059", "O 2.0360 0.0000 0.3591", "O 2.7030 1.5195 5.2830", "O 5.0319 0.0000 4.2674", "O -0.2929 1.5195 1.3748"], "static_permittivity_in_r2SCAN_xx_yy_zz": [10.2, 10.4, 12.2], "supercells": {"small": {"atoms": 80, "nearest_image_Å": 9.5}, "main": {"atoms": 170, "nearest_image_Å": 12.6, "matrix": [[-2, -2, -1], [-4, 1, 0], [1, -1, -2]], "k_point": [0.23, -0.188, -0.083]}, "large": {"atoms": 340, "nearest_image_Å": 16.3}}}, "notes_on_the_results": {"notes_with_values_in_HSE06_unless_they_name_another_method": ["Be_Ga–Li_Ga(+2) has another spin within 0.1 eV, so its spin is undecided.", "Be_Ga–Li_Ga(+2) has more bonds between the host's anions than at -3, so its further holes may be held by the rearranged host as much as by the defect.", "Be_Ga–Li_Ga(+1) has more bonds between the host's anions than at -3, so its further holes may be held by the rearranged host as much as by the defect.", "Be_Ga(+2) has a state in which atoms of the host have joined or left their sites to take the further holes, which isn't counted. It would lie under the less positive charges for a Fermi level below 0.79 eV.", "Li_Ga(+1) has another spin within 0.1 eV, so its spin is undecided.", "Li_Ga(+2) has a state in which atoms of the host have joined or left their sites to take the further holes, which isn't counted. It would lie under the less positive charges for a Fermi level below 1.05 eV.", "In HSE06 the host traps a hole by itself, 0.24 eV from the band's edge, so a further one that a defect holds no more than 0.05 eV deeper isn't counted."]}, "run_times": ["search of many r²SCAN relaxations, four at a time, in the small cell, 11 runs (80 atoms): 573 to 2,721 s each on 16 vCPUs (AMD EPYC, Intel Xeon).", "r²SCAN relaxation, in the main cell, 55 runs: 52 to 531 s each on 8 vCPUs (AMD EPYC, Intel Xeon).", "HSE06 band edges, in the primitive cell (10 atoms): 16 s on 32 vCPUs (AMD EPYC).", "r²SCAN band edges, in the primitive cell, 2 runs (10 atoms): 4 to 44 s each on 32 vCPUs (AMD EPYC).", "HSE06 relaxation, in the main cell, 43 runs: 7 to 38 s each on one H100.", "r²SCAN relaxation, in the large cell: 58 s on 32 vCPUs (AMD EPYC).", "r²SCAN relaxation, in the large cell, 6 runs: 7 to 16 s each on one H100.", "PBE0 relaxation, in the main cell, 7 runs: 6 to 11 s each on one H100.", "PBE0 band edges, in the primitive cell (10 atoms): 13 s on 32 vCPUs (AMD EPYC)."]}